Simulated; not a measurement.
{"formula": "PbMnO3", "space_group": "P2/c", "property": "plasma frequency and Fermi velocity", "method": {"name": "r²SCAN+U+rVV10 (U = 1.7 eV on Mn)", "program": "The DFT code and BoltzTraP2 26.3.1", "known_error": "In our tests on 28 metals, its plasma frequencies missed the measured ones by 13% in the median and were mostly too high, most of all in the magnets Fe and FeSn, at 1.7 and 2.6 times the measured."}, "notes": ["BoltzTraP2 interpolated the bands from 1469 irreducible k-points. The sums over the Fermi surface are at 300 K, without spin–orbit coupling. The plasma frequency is Drude's, unscreened. All electrons are taken to have one mean free path λ, which isn't calculated. Correlations that make electrons heavier are left out.", "These figures depend on the U, and this method can leave a real Mott insulator metallic.", "These are the figures of the magnetic order that is given, and can change much with that order.", "The remaining notes are on the crystal's structure and ground state.", "r²SCAN+U+rVV10 can choose the wrong magnetic order, or give one to a crystal that really has none."], "caution": "The crystal's structure or ground state is in some doubt; see the notes after the results.", "structure": {"cell": {"a": 9.96, "b": 5.699, "c": 5.247, "beta": 80.08}, "sites": [["Pb", "4g", 0.3742, 0.25, 0.541], ["Mn", "2e", 0, 0.1255, 0.25], ["Mn", "2e", 0, 0.6252, 0.25], ["O", "2f", 0.5, 0.0024, 0.25], ["O", "2f", 0.5, 0.5023, 0.25], ["O", "4g", 0.0965, 0.1231, 0.8882], ["O", "4g", 0.0972, 0.3756, 0.3795]], "relaxed_in": "r²SCAN+U+rVV10 (U = 1.7 eV on Mn)", "starting_structure": "a calculated one from the Materials Project"}, "values": {"plasma_frequency_eV": 0.96, "rms_fermi_velocity_1e5_m_per_s": 1.19, "resistivity_times_mean_free_path_1e-16_ohm_m2": 83.3, "lowest_plasma_frequency_eV": 0.85, "highest_plasma_frequency_eV": 1.13, "resistivity_times_mean_free_path_along_best_axis_1e-16_ohm_m2": 66.0, "resistivity_times_mean_free_path_along_worst_axis_1e-16_ohm_m2": 113, "spin_polarisation_of_current_percent": 96}, "ground_state": {"method": "r²SCAN+U+rVV10", "program": "dft", "energy_above_hull_meV_per_atom": 127, "magnetic_order": "ferromagnetic"}, "notes_on_the_results": {"notes": ["The plasma frequency is 1.13 eV at 4° from the normal to the ab plane, 0.88 along b and 0.85 at 4° from a, with a root mean square of 0.96.", "The resistivity times λ is 66.0 × 10⁻¹⁶ Ω m² along c, 83.3 along b and 113 normal to the bc plane, with a harmonic mean of 83.3.", "The mean plasma frequency is 0.95 eV for the majority spin and 0.14 eV for the minority spin, which add in squares. In these sums the two spins have 0.36 and 0.01 states per eV and atom, with root-mean-square velocities of 1.20 and 0.91 × 10⁵ m/s. With one relaxation time, the current's spin polarisation is 96%, in favour of the majority spin.", "The remaining notes are on the crystal's structure and ground state.", "The crystal lies 127 meV per atom above another structure of this formula, one from Alexandria in space group R-3.", "The crystal comes out as a metal with its U, which suits insulators: a U favours moments, and an order of charges or orbitals that would open a gap can be missed."]}, "run_times": {"this_property": ["r²SCAN+U+rVV10 single point with band energies, 11 runs (20 atoms, 336 k-points, spin-polarised): from 50 s (bands at 272 k-points) to 96 s (bands at 320 k-points) on 16 vCPUs (AMD EPYC), summing to 12 min.", "BoltzTraP2, band interpolation and Boltzmann transport, 4 runs (20 atoms, 10 bands): from 3 s (84 irreducible k-points) to 9 s (1,469 irreducible k-points) on 4 vCPUs (AMD EPYC), summing to 19 s.", "Together these used 3.3 vCPU-hours."]}}